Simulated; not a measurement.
{"formula": "SrYCoO4", "space_group": "Aem2", "property": "phonon spectrum", "method": {"name": "harmonic phonons by finite displacements in r²SCAN+U", "program": "Our DFT code for the forces and phonopy 4.13 for the interpolation, with our own scripts for the force constants and sums", "known_error": "In our tests of r²SCAN, 11 of 136 crystals with a measured structure had an imaginary mode, and in 7 crystals whose lowest mode was at 20i to 73i cm⁻¹, VASP's lay within 9 cm⁻¹ of it."}, "notes": ["The force constants are from frozen waves at 8 distinct wavevectors, on a superlattice that is at least 10 Å across.", "Its magnetic state has less symmetry than its space group, as has any distortion that comes with it, which can split modes, and where it makes two kinds of one named point, the softer is listed.", "The LO–TO splitting is from Born charges and ε∞ found by perturbation theory in our DFT code with r²SCAN+U.", "The optical frequencies at Γ are without the shift of the longitudinal modes.", "The zone's boundary is listed only where a wave doubles the cell.", "The dispersion's lines are in the reciprocal axes of the conventional cell, and run from Γ up to the wave that doubles the primitive cell. A point with * is interpolated, which is least sure for the lowest branches, and can make a real mode imaginary. At ζ = 0 the longitudinal modes have their shift for that direction.", "A negative frequency is an imaginary one.", "Wavevectors q are in the reciprocal axes of the conventional cell.", "The remaining notes are on the crystal's structure and ground state.", "In a compound of low-spin Fe, Co or Ni without moments, the gap in r²SCAN+U can be too wide as well as too narrow."], "caution": "Some of these results are doubtful; see the notes after them.", "values": {"has_imaginary_modes": true, "most_imaginary_frequency_cm-1": -29, "most_imaginary_at": "q = (0, 0, 1)", "highest_frequency_cm-1": 800, "optical_frequencies_at_gamma_cm-1": [52, 110, 128, 137, 149, 159, 163, 166, 172, 187, 207, 210, 233, 250, 274, 284, 295, 302, 316, 316, 329, 332, 356, 381, 382, 390, 396, 402, 428, 469, 478, 486, 493, 555, 578, 637, 642, 699, 791], "highest_longitudinal_frequency_at_gamma_cm-1": 795, "frequencies_at_zone_boundary_cm-1": {"q = (0, 0, 1)": [-29, 90, 91, 93, 111, 137, 152, 158, 161, 161, 171, 175, 189, 201, 209, 211, 237, 261, 265, 277, 289, 316, 321, 335, 346, 360, 384, 386, 391, 403, 429, 464, 473, 474, 494, 549, 555, 634, 636, 642, 699, 791], "q = (1/2, 0, 1)": [71, 87, 106, 109, 133, 142, 144, 162, 179, 191, 196, 200, 203, 207, 220, 237, 246, 248, 276, 282, 290, 298, 316, 325, 364, 367, 368, 390, 420, 425, 429, 435, 444, 449, 513, 519, 567, 576, 678, 697, 760, 791], "q = (0, 1/2, 1/2)": [84, 112, 121, 126, 134, 139, 151, 154, 168, 182, 198, 201, 214, 223, 230, 235, 251, 255, 285, 289, 294, 298, 307, 312, 366, 372, 377, 384, 407, 412, 431, 435, 446, 449, 509, 511, 566, 570, 683, 690, 773, 782], "q = (1/2, 0, 0)": [86, 92, 92, 110, 129, 131, 132, 136, 149, 174, 209, 211, 212, 221, 227, 243, 259, 267, 280, 291, 300, 301, 311, 324, 363, 365, 375, 378, 395, 420, 425, 429, 449, 452, 503, 514, 565, 572, 678, 697, 763, 794], "q = (1/2, 1/2, 1/2)": [100, 108, 118, 118, 136, 141, 145, 154, 172, 173, 187, 191, 202, 206, 237, 244, 273, 275, 303, 305, 322, 325, 336, 337, 360, 365, 379, 385, 394, 396, 426, 432, 445, 450, 522, 525, 567, 570, 638, 642, 758, 761]}, "dispersion_cm-1": {"(ζ, 0, 0)": {"ζ = 0": [0, 0, 0, 52, 111, 128, 137, 149, 159, 163, 166, 173, 207, 209, 233, 239, 250, 274, 284, 295, 302, 316, 316, 329, 332, 356, 381, 383, 396, 402, 428, 469, 469, 478, 486, 494, 556, 578, 638, 698, 740, 795], "ζ = 1/4*": [58, 63, 73, 83, 122, 127, 145, 148, 153, 166, 175, 202, 205, 216, 230, 241, 244, 278, 284, 285, 305, 309, 312, 331, 343, 362, 380, 389, 394, 401, 433, 452, 453, 463, 496, 507, 560, 575, 654, 701, 751, 796], "ζ = 1/2": [86, 92, 92, 110, 129, 131, 132, 136, 149, 174, 209, 211, 212, 221, 227, 243, 259, 267, 280, 291, 300, 301, 311, 324, 363, 365, 375, 378, 395, 420, 425, 429, 449, 452, 503, 514, 565, 572, 678, 697, 763, 794]}, "(0, ζ, 0)": {"ζ = 0": [0, 0, 0, 52, 116, 128, 138, 158, 159, 163, 170, 187, 207, 210, 222, 233, 250, 274, 284, 296, 302, 316, 316, 329, 332, 356, 381, 390, 396, 402, 428, 453, 469, 478, 486, 493, 555, 578, 641, 693, 746, 791], "ζ = 1/2*": [85, 113, 116, 125, 134, 144, 147, 156, 163, 186, 196, 205, 218, 219, 230, 238, 246, 264, 273, 285, 298, 303, 308, 312, 366, 371, 375, 382, 412, 421, 429, 437, 440, 448, 501, 508, 569, 573, 683, 690, 771, 784], "ζ = 1": [-29, 90, 91, 93, 111, 137, 152, 158, 161, 161, 171, 175, 189, 201, 209, 211, 237, 261, 265, 277, 289, 316, 321, 335, 346, 360, 384, 386, 391, 403, 429, 464, 473, 474, 494, 549, 555, 634, 636, 642, 699, 791]}, "(0, 0, ζ)": {"ζ = 0": [0, 0, 0, 52, 110, 128, 137, 149, 159, 163, 166, 172, 187, 207, 210, 240, 252, 275, 284, 295, 302, 316, 316, 332, 332, 357, 382, 389, 390, 399, 428, 466, 471, 482, 493, 547, 555, 637, 642, 645, 699, 791], "ζ = 1/2*": [32, 53, 54, 101, 107, 129, 133, 151, 159, 162, 165, 173, 188, 206, 214, 227, 242, 262, 275, 288, 306, 316, 317, 329, 340, 358, 384, 390, 391, 398, 425, 466, 472, 478, 499, 547, 552, 637, 640, 642, 699, 791], "ζ = 1": [-29, 90, 91, 93, 111, 137, 152, 158, 161, 161, 171, 175, 189, 201, 209, 211, 237, 261, 265, 277, 289, 316, 321, 335, 346, 360, 384, 386, 391, 403, 429, 464, 473, 474, 494, 549, 555, 634, 636, 642, 699, 791]}}, "density_of_states": {"bin_width_cm-1": 40, "percent_of_modes": [0, 2, 6, 11, 9, 10, 7, 9, 5, 9, 7, 6, 4, 2, 4, 0, 3, 2, 1, 3], "percent_imaginary": "<0.1"}, "mean_frequency_cm-1": null, "zero_point_energy_meV_per_atom": null, "vibrational_entropy_J_per_K_mol_atoms": null, "isochoric_heat_capacity_J_per_K_mol_atoms": null}, "structure": {"cell": {"a": 5.315, "b": 5.274, "c": 11.897}, "sites": [["Sr", "4c", 0.2473, 0.25, 0], ["Y", "4c", 0.2665, 0.25, 0.2801], ["Co", "4c", 0.2489, 0.25, 0.6403], ["O", "4a", 0, 0, 0.1642], ["O", "4b", 0.5, 0, 0.1464], ["O", "4c", 0.2358, 0.25, 0.4698], ["O", "4c", 0.2841, 0.25, 0.8019]], "relaxed_in": "r²SCAN+U (U = 2.3 eV on Co)", "starting_structure": "a calculated one from the Materials Project"}, "ground_state": {"method": "r²SCAN+U", "program": "our DFT code", "energy_above_hull_meV_per_atom": 52, "magnetic_order": "none"}, "notes_on_the_results": {"notes": ["There are imaginary modes at 1 of the 8 wavevectors that were calculated. The lowest calculated mode is 29i cm⁻¹ at the zone-boundary point q = (0, 0, 1). It has 58% of its kinetic energy on O and 41% on Y. O moves furthest. So the crystal would distort at 0 K, unless zero-point motion prevents it. Heat can make such a structure stable, which harmonic phonons can't show.", "The sums over the modes don't count as values, since they need every mode to be real. With every imaginary mode taken as a real one of the same size, the sums over the zone give a mean frequency of 333 cm⁻¹, a zero-point energy of 62.0 meV per atom, and at 298 K an entropy of 20.2 and a heat capacity of 19.7 J/(K·mol of atoms).", "The remaining notes are on the crystal's structure and ground state.", "The crystal's relaxation began in space group Cm with 14 atoms in the primitive cell, and ended within 0.03 Å of the higher symmetry of space group Aem2.", "In its magnetic order, a distortion shifts atoms by up to 0.07 Å, which is averaged out in the structure that is given."]}, "run_times": {"this_property": ["Our DFT code, r²SCAN+U single point, 379 runs: from 7 s (14 atoms, 192 k-points) to 94 s (28 atoms, 96 k-points) on 16 vCPUs, summing to 3.7 h.", "Our DFT code, r²SCAN+U DFPT permittivity and Born charges with their ground state (14 atoms, 96 k-points, further k-points of its own for the field's response): 3.1 min on 16 vCPUs (Intel Xeon).", "phonopy, phonon spectrum and thermal properties from given force constants (14 atoms): 7 s on 4 vCPUs (AMD EPYC).", "phonopy, phonon density of states from given force constants (14 atoms): 4 s on 4 vCPUs (AMD EPYC).", "phonopy, phonon dispersion from given force constants (14 atoms): 2 s on 4 vCPUs (AMD EPYC).", "Together these used 61 vCPU-hours."]}}